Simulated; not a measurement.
{"material": "amorphous SiO₂/largely crystalline HfO₂ with an oxide layer of 75% Dy and 25% Nb", "family": "dipole layers between amorphous silica and largely crystalline hafnia", "design": {"dopant": "Dy", "codopant": "Nb", "share": 25}, "added_cations_1e14_per_cm2": {"Dy": 5.44, "Nb": 1.81}, "method": "Learned potentials made this structure. NEP89 quenched the two films, and PET-MAD relaxed them, and then, with every mass set to 25 u, melted the middle of the stack at 5000 K, held it at 3200 K for 4.5 ps, cooled it to 1400 K in 9 ps and then to 100 K, and relaxed it. r²SCAN in our DFT code at 500 eV (PAW, Γ point, dipole correction) then relaxed it for up to 12 steps, towards 0.12 eV/Å. Atoms tagged 0 stayed where the potentials put them, and those tagged 2 moved as one body. The undoped stacks' and crystalline oxides' values were calculated beforehand in our DFT code, with the same PAW files. A threshold shift is the vacuum step of a blank, which is the same stack with a layer of HfO₂, less this stack's. The learned potential is poor for open 4f shells, so it melted Y in place of Dy, and only the DFT relaxation tells the two apart. There Dy is trivalent, with its 4f electrons held in the core, so their levels are left out of the gap.", "check_against_measurements": "This method missed its check: for six elements, differences between mean shifts were 0.32 V off, where 0.25 was allowed and predicting no change gives 0.44. That supports a large change's direction, and not its size. The other quantities are unchecked. Measured with Dy alone, in other stacks: about −0.25 V from a 1 nm cap, of which an unknown share reached the interface (Van Elshocht et al., Journal of Vacuum Science and Technology B 27, 209, 2009). No measured shift was compared for Nb.", "limits": "There is no silicon channel, gate metal or fixed charge, and the layer was put at the interface by hand. The potentials have no explicit long-range electrostatics. PET-MAD's energies favour large dipoles more than r²SCAN's do, so it probably exaggerates differences between layers. The slab's free faces can set its gap. The melt's height is fixed by an assumed volume for each oxide, which the added thickness mostly repeats.", "note": "This is one small glass. Its step scatters from glass to glass by 0.6 to 1.2 V, depending on the layer, so only the mean of many is a prediction. A state's shares are as our DFT code divides it among the atoms, and another division would give other shares.", "caution": "Some of these results are doubtful; see the notes after them.", "zero_of_the_shifts": "The blank only adds HfO₂ to HfO₂, which should shift nothing, yet its vacuum step lies 0.26 ± 0.05 V from that of the stack with no layer, for an unknown cause. So the zero of these shifts is unsure by about that much, and those from the blank were mostly more negative than the measured ones.", "threshold_shift_of_all_cells_V": {"mean": -0.32, "standard_error": 0.066, "cells": 128, "mean_from_the_stack_with_no_layer": -0.056}, "r2SCAN": {"vacuum_step_hafnia_less_silica_eV": -0.3, "slab_gap_eV": 3.553, "highest_filled_state_shares": {"O": 0.95, "Si": 0.0, "Hf": 0.05, "Dy": 0.0, "Nb": 0.0}, "lowest_empty_state_shares": {"O": 0.34, "Si": 0.01, "Hf": 0.05, "Dy": 0.03, "Nb": 0.55}, "threshold_shift_V": -1.39, "largest_force_left_eV_per_angstrom": 0.091, "dopants": {"Dy": {"effective_coordination_number": 5.11, "oxygen_bond_angstrom": 2.252, "share_of_its_oxygens_on_Si": 0.33, "share_of_its_oxygens_on_Hf": 0.54}, "Nb": {"effective_coordination_number": 4.99, "oxygen_bond_angstrom": 1.952, "share_of_its_oxygens_on_Si": 0.18, "share_of_its_oxygens_on_Hf": 0.64}}, "Si_O_Si_bridges": 44, "oxygens_on_one_Si": 8, "O_O_bonds": 0}, "structure_from_the_learned_potentials": {"cell_angstrom": [10.5, 10.5, 29.0], "elements": "O O O O O O O O O Si O O Si Si O Si Si Si O O O O O O O Si O O O O O Si O O O O O O O O O O Si Si Si O Si O O O Si O O O Si Si O O Si Si Si O Si O Si Si O O Si O Si Si O Hf O O O O O O O Hf Hf O O O Hf Hf O Hf O O O Hf Hf O Hf O O O Hf O O O O O O Hf O O O O Hf O O Hf O Hf Hf O O O O Hf O Hf O O O O O Hf O Hf Hf O Hf Hf O Hf O Hf O O Dy O Dy Dy Dy O O O O O O O Dy O O O O Dy Nb Nb O O", "tags": "1001000100101011101011011101100011011110001100100000001011101111101100002221211212211121211222111111121212112122211111221221121112222212212221221111111111111111111111", "positions_angstrom": [[2.204, 2.201, 10.326], [7.977, 2.748, 6.686], [0.426, 9.484, 7.268], [3.412, 9.616, 18.603], [2.584, 2.646, 5.558], [4.185, 0.449, 6.02], [9.515, 9.741, 5.082], [1.514, 5.805, 9.624], [2.039, 4.202, 7.585], [7.746, 1.691, 7.882], [8.105, 8.765, 11.93], [6.371, 1.012, 7.425], [3.228, 1.781, 9.069], [0.568, 9.525, 5.642], [5.722, 4.13, 13.393], [5.12, 4.496, 9.255], [1.495, 5.821, 11.231], [9.56, 9.828, 8.056], [6.645, 9.94, 10.042], [1.297, 8.131, 5.144], [9.068, 3.558, 11.016], [4.179, 0.556, 9.565], [8.597, 4.931, 5.444], [8.607, 6.04, 9.962], [7.492, 2.229, 9.391], [2.35, 2.961, 11.839], [0.085, 3.268, 6.056], [10.445, 5.69, 11.787], [5.365, 4.835, 10.844], [8.351, 9.051, 7.301], [9.152, 0.88, 7.886], [5.559, 10.349, 6.678], [0.97, 2.631, 12.668], [2.271, 7.179, 11.726], [2.138, 6.81, 7.32], [1.97, 9.647, 11.128], [9.37, 9.404, 9.62], [6.984, 2.369, 12.054], [2.239, 0.41, 13.618], [9.245, 4.48, 8.028], [2.243, 1.184, 7.711], [7.773, 6.522, 7.396], [8.963, 5.176, 11.288], [4.905, 7.969, 13.66], [9.147, 3.828, 6.52], [1.614, 5.299, 5.262], [6.594, 2.755, 13.604], [8.038, 7.598, 5.059], [1.598, 0.23, 5.309], [6.657, 4.666, 8.655], [1.607, 3.85, 6.066], [4.051, 5.562, 8.578], [10.165, 6.702, 6.424], [6.602, 9.758, 5.538], [8.068, 2.272, 10.894], [1.216, 6.734, 5.985], [5.708, 1.488, 14.162], [5.334, 6.656, 12.794], [5.118, 9.729, 9.46], [2.69, 1.112, 6.141], [6.012, 5.273, 12.288], [2.398, 4.579, 11.723], [8.146, 9.737, 10.706], [4.288, 8.518, 10.195], [3.108, 8.568, 11.295], [8.066, 5.465, 8.576], [4.328, 3.048, 8.973], [8.793, 0.799, 11.13], [8.619, 6.443, 6.023], [5.19, 9.317, 7.909], [2.451, 5.576, 8.333], [8.099, 9.102, 5.689], [5.519, 3.871, 22.124], [4.049, 7.371, 23.511], [2.753, 2.124, 23.886], [2.683, 2.604, 15.302], [5.196, 9.121, 23.937], [10.156, 2.272, 16.593], [7.118, 3.649, 18.106], [8.048, 3.872, 21.934], [2.448, 7.161, 17.599], [6.635, 5.621, 22.415], [1.384, 2.124, 22.411], [1.4, 2.251, 20.256], [1.925, 5.608, 20.184], [3.646, 2.398, 12.595], [1.386, 9.123, 22.409], [3.668, 4.103, 16.603], [10.447, 2.121, 23.938], [2.362, 0.384, 19.712], [1.872, 3.485, 17.977], [2.754, 9.126, 23.884], [2.752, 5.627, 23.885], [4.049, 0.371, 23.514], [2.788, 3.759, 19.792], [3.866, 1.861, 19.618], [5.515, 2.414, 18.519], [9.991, 4.951, 15.965], [10.15, 7.688, 17.425], [4.846, 2.424, 16.653], [6.046, 7.026, 16.054], [2.799, 7.373, 21.927], [6.609, 0.733, 18.083], [5.194, 5.62, 23.937], [4.089, 10.429, 15.536], [8.003, 5.624, 23.89], [0.919, 0.596, 18.276], [10.113, 9.59, 17.12], [0.269, 3.873, 22.125], [7.05, 6.603, 17.719], [0.27, 7.373, 22.124], [10.447, 9.123, 23.937], [9.3, 7.372, 23.517], [5.496, 8.727, 17.013], [9.063, 9.813, 18.737], [8.149, 3.809, 19.804], [6.753, 2.212, 20.295], [0.731, 6.478, 16.302], [4.048, 3.87, 23.515], [8.049, 0.372, 21.932], [1.605, 9.065, 20.32], [8.005, 2.124, 23.891], [8.05, 7.371, 21.932], [3.424, 8.871, 16.799], [4.555, 7.13, 19.512], [6.636, 2.123, 22.417], [6.762, 9.123, 20.258], [4.308, 4.231, 18.576], [6.994, 5.52, 20.31], [2.798, 0.373, 21.928], [5.521, 0.373, 22.124], [9.301, 0.371, 23.515], [0.27, 0.372, 22.12], [1.384, 5.624, 22.411], [6.467, 7.253, 19.478], [5.195, 2.122, 23.941], [6.637, 9.122, 22.414], [7.787, 0.331, 19.718], [5.523, 7.372, 22.123], [9.299, 3.872, 23.518], [8.004, 9.125, 23.889], [2.652, 7.418, 19.645], [2.796, 3.873, 21.93], [10.446, 5.623, 23.939], [8.674, 8.274, 14.012], [9.814, 4.225, 18.8], [7.896, 4.575, 16.232], [1.666, 8.75, 13.949], [0.542, 0.522, 11.933], [8.552, 9.698, 15.805], [6.227, 8.642, 14.327], [3.976, 7.624, 14.976], [0.237, 7.256, 14.567], [10.351, 9.667, 13.328], [3.908, 8.863, 12.721], [1.536, 9.246, 16.072], [0.661, 3.44, 14.962], [7.805, 3.044, 14.62], [9.182, 1.933, 19.537], [2.1, 5.042, 15.633], [5.198, 5.237, 16.066], [6.383, 0.015, 15.998], [3.639, 1.356, 14.329], [0.16, 2.512, 18.347], [7.669, 5.444, 12.238], [7.67, 6.496, 15.084]]}, "structure_after_r2SCAN": {"cell_angstrom": [10.5, 10.5, 29.0], "elements": "O O O O O O O O O Si O O Si Si O Si Si Si O O O O O O O Si O O O O O Si O O O O O O O O O O Si Si Si O Si O O O Si O O O Si Si O O Si Si Si O Si O Si Si O O Si O Si Si O Hf O O O O O O O Hf Hf O O O Hf Hf O Hf O O O Hf Hf O Hf O O O Hf O O O O O O Hf O O O O Hf O O Hf O Hf Hf O O O O Hf O Hf O O O O O Hf O Hf Hf O Hf Hf O Hf O Hf O O Dy O Dy Dy Dy O O O O O O O Dy O O O O Dy Nb Nb O O", "tags": "1001000100101011101011011101100011011110001100100000001011101111101100002221211212211121211222111111121212112122211111221221121112222212212221221111111111111111111111", "positions_angstrom": [[2.234, 2.184, 10.307], [7.977, 2.748, 6.686], [0.426, 9.484, 7.268], [3.225, 9.394, 18.427], [2.584, 2.646, 5.558], [4.185, 0.449, 6.02], [9.515, 9.741, 5.082], [1.496, 5.755, 9.611], [2.039, 4.202, 7.585], [7.746, 1.691, 7.882], [8.02, 8.662, 11.845], [6.371, 1.012, 7.425], [3.24, 1.767, 9.059], [0.568, 9.525, 5.642], [5.679, 4.017, 13.355], [5.112, 4.46, 9.219], [1.46, 5.758, 11.22], [9.56, 9.828, 8.056], [6.636, 9.948, 10.013], [1.297, 8.131, 5.144], [9.033, 3.504, 11.012], [4.189, 0.546, 9.558], [8.597, 4.931, 5.444], [8.602, 6.022, 9.964], [7.48, 2.216, 9.385], [2.301, 2.895, 11.844], [0.085, 3.268, 6.056], [10.409, 5.632, 11.761], [5.336, 4.698, 10.814], [8.351, 9.051, 7.301], [9.152, 0.88, 7.886], [5.559, 10.349, 6.678], [0.881, 2.521, 12.567], [2.231, 7.131, 11.676], [2.138, 6.81, 7.32], [1.959, 9.579, 10.934], [9.372, 9.385, 9.61], [6.933, 2.271, 12.031], [2.169, 0.276, 13.529], [9.245, 4.48, 8.028], [2.243, 1.184, 7.711], [7.773, 6.522, 7.396], [8.93, 5.118, 11.272], [4.805, 7.828, 13.538], [9.147, 3.828, 6.52], [1.614, 5.299, 5.262], [6.522, 2.624, 13.588], [8.038, 7.598, 5.059], [1.598, 0.23, 5.309], [6.657, 4.666, 8.655], [1.607, 3.85, 6.066], [4.051, 5.562, 8.578], [10.165, 6.702, 6.424], [6.602, 9.758, 5.538], [8.037, 2.214, 10.896], [1.216, 6.734, 5.985], [5.632, 1.337, 14.099], [5.247, 6.534, 12.661], [5.111, 9.713, 9.459], [2.69, 1.112, 6.141], [5.972, 5.149, 12.25], [2.348, 4.516, 11.729], [8.12, 9.697, 10.684], [4.302, 8.465, 10.145], [3.077, 8.508, 11.2], [8.066, 5.465, 8.576], [4.331, 3.024, 8.884], [8.768, 0.744, 11.12], [8.619, 6.443, 6.023], [5.19, 9.317, 7.909], [2.451, 5.576, 8.333], [8.099, 9.102, 5.689], [5.193, 3.504, 21.911], [3.724, 7.005, 23.299], [2.428, 1.758, 23.674], [2.392, 2.352, 15.247], [4.87, 8.754, 23.724], [9.911, 1.964, 16.405], [6.739, 3.302, 17.918], [7.723, 3.506, 21.721], [2.334, 6.845, 17.399], [6.31, 5.254, 22.202], [1.059, 1.757, 22.199], [1.076, 1.913, 20.039], [1.602, 5.258, 19.971], [3.556, 2.329, 12.661], [1.061, 8.756, 22.196], [3.424, 3.889, 16.43], [10.122, 1.754, 23.725], [2.072, 0.044, 19.526], [1.505, 3.241, 17.814], [2.429, 8.759, 23.671], [2.427, 5.26, 23.673], [3.724, 0.004, 23.301], [2.487, 3.408, 19.594], [3.544, 1.544, 19.415], [5.193, 2.038, 18.284], [9.89, 4.762, 15.811], [10.066, 7.398, 17.321], [4.526, 2.13, 16.391], [5.903, 6.713, 15.882], [2.474, 7.006, 21.714], [6.335, 0.405, 17.864], [4.868, 5.254, 23.724], [3.988, 10.132, 15.384], [7.678, 5.257, 23.678], [0.645, 0.285, 18.074], [9.969, 9.295, 16.996], [-0.057, 3.507, 21.912], [6.871, 6.23, 17.57], [-0.056, 7.007, 21.911], [10.122, 8.756, 23.724], [8.974, 7.006, 23.304], [5.381, 8.401, 16.883], [8.788, 9.493, 18.534], [7.775, 3.441, 19.599], [6.406, 1.845, 20.077], [0.632, 6.27, 16.09], [3.722, 3.504, 23.302], [7.724, 0.006, 21.72], [1.33, 8.704, 20.084], [7.68, 1.758, 23.679], [7.725, 7.005, 21.72], [3.318, 8.584, 16.676], [4.286, 6.812, 19.321], [6.311, 1.756, 22.204], [6.47, 8.785, 20.051], [4.009, 3.895, 18.396], [6.648, 5.15, 20.108], [2.473, 0.006, 21.715], [5.196, 0.006, 21.912], [8.976, 0.005, 23.303], [-0.055, 0.006, 21.908], [1.059, 5.258, 22.198], [6.2, 6.91, 19.301], [4.87, 1.755, 23.729], [6.312, 8.756, 22.201], [7.494, -0.022, 19.514], [5.198, 7.005, 21.911], [8.974, 3.505, 23.306], [7.679, 8.758, 23.677], [2.37, 7.046, 19.466], [2.471, 3.506, 21.718], [10.121, 5.256, 23.726], [8.62, 8.039, 13.871], [9.339, 3.902, 18.433], [7.856, 4.384, 16.29], [1.616, 8.613, 13.843], [0.542, 0.396, 11.84], [8.47, 9.43, 15.612], [6.14, 8.446, 14.214], [3.847, 7.406, 14.796], [0.132, 7.091, 14.385], [10.306, 9.476, 13.143], [3.857, 8.797, 12.63], [1.419, 8.979, 15.962], [0.432, 3.185, 14.816], [7.737, 2.911, 14.589], [8.885, 1.615, 19.37], [1.933, 4.807, 15.403], [4.963, 4.985, 15.918], [6.301, -0.316, 15.795], [3.554, 1.207, 14.36], [-0.153, 2.21, 18.166], [7.622, 5.378, 12.201], [7.557, 6.244, 14.974]]}, "notes_on_the_results": {"known_limit": "Where our DFT code holds a lanthanide's 4f shell in the core, it uses pslibrary's PAW files with an added f projector. That projector was set by agreement with VASP, so a repeat in VASP isn't wholly independent. "}, "run_times": ["melt and quench of 2 cells with the learned potential PET-MAD, 64 runs (166 atoms): 2,020 to 5,031 s each on 4 vCPUs (AMD EPYC, Intel Xeon).", "r²SCAN relaxation in our DFT code, 128 runs (166 atoms): 117 to 952 s each on 16 vCPUs (AMD EPYC, Intel Xeon).", "HSE06 single point in our DFT code, 4 runs (166 atoms): 514 to 1,185 s each on 16 vCPUs (AMD EPYC, Intel Xeon)."]}